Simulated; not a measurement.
{"material": "amorphous SiO₂/largely crystalline HfO₂ with an oxide layer of 50% Y and 50% Zr", "family": "dipole layers between amorphous silica and largely crystalline hafnia", "design": {"dopant": "Y", "codopant": "Zr", "share": 50}, "added_cations_1e14_per_cm2": {"Y": 3.63, "Zr": 3.63}, "method": "Learned potentials made this structure. NEP89 quenched the two films, and PET-MAD relaxed them, and then, with every mass set to 25 u, melted the middle of the stack at 5000 K, held it at 3200 K for 4.5 ps, cooled it to 1400 K in 9 ps and then to 100 K, and relaxed it. r²SCAN at 500 eV (PAW, Γ point, dipole correction) then relaxed it for up to 12 steps, towards 0.12 eV/Å. Atoms tagged 0 stayed where the potentials put them, and those tagged 2 moved as one body. The undoped stacks' and crystalline oxides' values were calculated beforehand in the DFT code, with the same PAW files. A threshold shift is the vacuum step of a blank, which is the same stack with a layer of HfO₂, less this stack's.", "check_against_measurements": "This method missed its check: for six elements, differences between mean shifts were 0.32 V off, where 0.25 was allowed and predicting no change gives 0.44. That supports a large change's direction, and not its size. The other quantities are unchecked. Measured with Y alone, in other stacks: −0.14 V for 0.1 nm of its oxide, and −0.22 V for 0.7 nm (Zheng et al., IEEE Transactions on Electron Devices, 2022). No measured shift was compared for Zr.", "limits": "There is no silicon channel, gate metal or fixed charge, and the layer was put at the interface by hand. The potentials have no explicit long-range electrostatics. PET-MAD's energies favour large dipoles more than r²SCAN's do, so it probably exaggerates differences between layers. The slab's free faces can set its gap. The melt's height is fixed by an assumed volume for each oxide, which the added thickness mostly repeats.", "note": "This is one small glass. Its step scatters from glass to glass by 0.6 to 1.2 V, depending on the layer, so only the mean of many is a prediction. A state's shares are as the DFT code divides it among the atoms, and another division would give other shares.", "zero_of_the_shifts": "The blank only adds HfO₂ to HfO₂, which should shift nothing, yet its vacuum step lies 0.26 ± 0.05 V from that of the stack with no layer, for an unknown cause. So the zero of these shifts is unsure by about that much, and those from the blank were mostly more negative than the measured ones.", "threshold_shift_of_all_cells_V": {"mean": -0.286, "standard_error": 0.068, "cells": 128, "mean_from_the_stack_with_no_layer": -0.021}, "r2SCAN": {"vacuum_step_hafnia_less_silica_eV": -2.261, "slab_gap_eV": 3.732, "highest_filled_state_shares": {"Si": 0.03, "O": 0.95, "Hf": 0.0, "Y": 0.02, "Zr": 0.0}, "lowest_empty_state_shares": {"Si": 0.01, "O": 0.37, "Hf": 0.11, "Y": 0.04, "Zr": 0.48}, "threshold_shift_V": 0.395, "largest_force_left_eV_per_angstrom": 0.1, "dopants": {"Y": {"effective_coordination_number": 5.44, "oxygen_bond_angstrom": 2.254, "share_of_its_oxygens_on_Si": 0.44, "share_of_its_oxygens_on_Hf": 0.56}, "Zr": {"effective_coordination_number": 5.05, "oxygen_bond_angstrom": 2.057, "share_of_its_oxygens_on_Si": 0.58, "share_of_its_oxygens_on_Hf": 0.53}}, "Si_O_Si_bridges": 40, "oxygens_on_one_Si": 16, "O_O_bonds": 0}, "structure_from_the_learned_potentials": {"cell_angstrom": [10.5, 10.5, 29.0], "elements": "Si O O O O Si O Si O O O O O O O O Si O O O O Si Si O Si Si Si Si O O O O O O O O O Si O O O Si Si O O O Si O Si Si Si Si O O Si O O O O O O O Si Si O O Si Si O Si O O O O O O O Hf O O O O O O Hf Hf Hf Hf Hf Hf Hf O O Hf Hf Hf Hf Hf Hf Hf Hf Hf Hf O O O O O Hf O O O Hf O O Hf O O O O O O O O O O O O O Hf O O Hf O O O O O Hf O O O O O O O O Y Zr Zr Zr Y O Y O O O Y O O O O O O Zr O", "tags": "0000011001100101111111111000100010000001101111100111010010010100111111102211121211121211122221211111122122122111212211122212221222112222111221121111111111111111111111", "positions_angstrom": [[9.438, 1.567, 7.225], [3.667, 6.087, 7.384], [10.252, 8.343, 5.604], [7.912, 2.169, 7.378], [0.241, 3.894, 8.506], [0.738, 5.973, 12.144], [6.831, 9.77, 15.012], [0.986, 3.529, 7.133], [6.335, 0.138, 7.139], [6.068, 4.5, 10.585], [4.108, 2.448, 10.967], [3.45, 8.221, 8.908], [4.907, 9.695, 5.248], [1.507, 2.197, 10.518], [9.073, 8.654, 8.104], [0.391, 3.093, 14.818], [1.692, 3.738, 14.121], [5.392, 0.326, 11.684], [0.465, 5.187, 10.773], [3.963, 8.594, 11.9], [1.802, 7.246, 12.144], [5.365, 5.939, 10.731], [9.306, 2.813, 15.052], [5.366, 4.598, 15.721], [9.946, 4.837, 9.537], [6.342, 1.71, 7.495], [2.511, 9.424, 8.318], [1.383, 8.343, 5.808], [8.583, 8.9, 13.34], [2.467, 2.821, 7.255], [5.47, 8.047, 7.188], [5.261, 2.635, 6.678], [7.908, 4.857, 12.418], [9.355, 0.16, 6.444], [1.267, 4.969, 6.459], [10.402, 2.577, 6.369], [9.43, 6.233, 8.844], [3.481, 10.419, 5.659], [10.253, 1.352, 8.619], [1.836, 10.401, 9.384], [5.48, 6.537, 9.251], [2.72, 5.62, 6.138], [4.062, 10.092, 12.461], [8.673, 3.962, 10.096], [5.876, 1.685, 9.12], [3.826, 5.948, 11.259], [2.671, 2.025, 11.62], [7.583, 8.795, 5.859], [6.082, 9.27, 6.324], [5.542, 1.741, 10.706], [3.432, 7.124, 12.324], [9.485, 7.765, 9.391], [2.229, 6.995, 5.374], [6.909, 2.35, 11.45], [9.071, 9.065, 6.515], [2.196, 9.582, 5.089], [10.268, 0.332, 11.071], [1.453, 8.596, 7.414], [3.56, 4.339, 5.471], [8.506, 7.925, 10.721], [3.37, 10.364, 7.3], [0.399, 8.142, 10.018], [4.518, 7.212, 8.197], [3.714, 2.834, 6.158], [8.994, 8.682, 16.1], [8.545, 4.148, 15.607], [7.925, 8.651, 14.829], [7.466, 3.917, 11.189], [1.251, 5.036, 13.311], [0.655, 0.927, 9.891], [2.757, 0.428, 11.996], [3.457, 1.497, 5.228], [0.333, 9.809, 21.884], [3.837, 2.035, 22.092], [5.582, 5.868, 19.718], [9.311, 1.697, 16.329], [2.134, 0.67, 20.047], [7.336, 0.563, 23.473], [5.68, 3.411, 20.255], [7.332, 9.809, 21.886], [2.11, 3.444, 20.186], [3.936, 8.243, 18.552], [4.032, 3.141, 18.261], [5.584, 6.97, 23.904], [7.381, 4.829, 19.801], [3.835, 0.561, 23.472], [9.141, 2.487, 18.313], [7.174, 9.927, 19.826], [2.996, 10.04, 15.817], [2.084, 8.4, 22.369], [9.085, 3.153, 22.388], [9.083, 4.527, 23.858], [2.086, 1.713, 23.908], [2.109, 7.287, 18.329], [5.585, 8.4, 22.368], [0.53, 9.981, 19.834], [4.426, 2.746, 15.494], [5.862, 2.183, 18.506], [5.694, 7.385, 18.395], [3.786, 4.657, 19.683], [3.742, 9.878, 19.712], [7.334, 5.819, 23.483], [3.834, 5.82, 23.483], [5.61, 8.637, 20.295], [9.084, 6.969, 23.904], [5.583, 9.774, 23.836], [7.542, 7.022, 14.643], [2.082, 4.527, 23.857], [5.586, 3.152, 22.389], [3.105, 10.464, 17.81], [7.207, 8.706, 18.272], [7.77, 1.082, 18.886], [0.334, 5.819, 23.482], [2.169, 5.953, 19.972], [3.832, 4.56, 21.904], [0.335, 0.563, 23.472], [10.497, 0.858, 18.401], [5.372, 0.574, 19.61], [1.071, 10.079, 15.307], [0.333, 4.561, 21.902], [5.584, 4.528, 23.857], [7.335, 4.562, 21.902], [1.974, 8.578, 20.146], [0.335, 2.038, 22.093], [9.087, 9.772, 23.837], [2.083, 6.969, 23.902], [4.094, 10.054, 14.086], [3.835, 7.283, 22.087], [0.333, 7.283, 22.085], [9.085, 8.398, 22.369], [9.11, 9.018, 20.146], [7.384, 3.57, 18.162], [2.086, 3.152, 22.389], [9.085, 1.712, 23.91], [7.334, 7.282, 22.086], [7.336, 2.037, 22.094], [9.09, 3.356, 20.202], [8.576, 2.065, 13.872], [0.42, 4.864, 19.743], [5.587, 1.712, 23.911], [2.086, 9.774, 23.837], [0.401, 6.217, 18.139], [5.706, 1.731, 16.62], [3.83, 9.808, 21.884], [5.493, 7.04, 16.418], [3.811, 6.738, 13.83], [2.812, 4.247, 15.203], [9.148, 7.482, 18.374], [10.169, 10.244, 16.575], [7.947, 6.923, 12.455], [3.769, 6.188, 15.743], [2.124, 2.055, 18.26], [0.439, 8.902, 18.025], [6.817, 0.938, 13.589], [6.105, 6.88, 11.794], [2.833, 1.571, 15.927], [0.354, 3.521, 18.196], [10.485, 8.94, 11.922], [2.372, 2.761, 13.024], [9.962, 6.76, 12.677], [2.653, 7.861, 16.297], [7.461, 6.092, 17.873], [5.213, 2.247, 13.861], [3.446, 5.749, 17.832], [7.087, 5.48, 15.982], [9.072, 5.941, 19.99]]}, "structure_after_r2SCAN": {"cell_angstrom": [10.5, 10.5, 29.0], "elements": "Si O O O O Si O Si O O O O O O O O Si O O O O Si Si O Si Si Si Si O O O O O O O O O Si O O O Si Si O O O Si O Si Si Si Si O O Si O O O O O O O Si Si O O Si Si O Si O O O O O O O Hf O O O O O O Hf Hf Hf Hf Hf Hf Hf O O Hf Hf Hf Hf Hf Hf Hf Hf Hf Hf O O O O O Hf O O O Hf O O Hf O O O O O O O O O O O O O Hf O O Hf O O O O O Hf O O O O O O O O Y Zr Zr Zr Y O Y O O O Y O O O O O O Zr O", "tags": "0000011001100101111111111000100010000001101111100111010010010100111111102211121211121211122221211111122122122111212211122212221222112222111221121111111111111111111111", "positions_angstrom": [[9.438, 1.567, 7.225], [3.667, 6.087, 7.384], [10.252, 8.343, 5.604], [7.912, 2.169, 7.378], [0.241, 3.894, 8.506], [0.86, 6.018, 12.097], [7.126, 9.829, 15.05], [0.986, 3.529, 7.133], [6.335, 0.138, 7.139], [6.17, 4.504, 10.577], [4.249, 2.454, 10.901], [3.45, 8.221, 8.908], [4.907, 9.695, 5.248], [1.614, 2.204, 10.483], [9.073, 8.654, 8.104], [0.703, 3.085, 14.711], [1.966, 3.806, 14.021], [5.573, 0.318, 11.578], [0.565, 5.226, 10.735], [4.087, 8.621, 11.76], [1.92, 7.296, 12.074], [5.459, 5.939, 10.694], [9.611, 2.811, 14.878], [5.71, 4.666, 15.494], [10.006, 4.867, 9.537], [6.342, 1.71, 7.495], [2.511, 9.424, 8.318], [1.383, 8.343, 5.808], [8.723, 9.027, 13.226], [2.467, 2.821, 7.255], [5.47, 8.047, 7.188], [5.261, 2.635, 6.678], [7.98, 4.899, 12.439], [9.355, 0.16, 6.444], [1.267, 4.969, 6.459], [10.402, 2.577, 6.369], [9.43, 6.233, 8.844], [3.481, 10.419, 5.659], [10.253, 1.352, 8.619], [1.85, 10.401, 9.393], [5.519, 6.528, 9.215], [2.72, 5.62, 6.138], [4.257, 10.101, 12.346], [8.771, 3.988, 10.137], [5.958, 1.699, 9.102], [3.921, 5.943, 11.22], [2.818, 2.034, 11.539], [7.583, 8.795, 5.859], [6.082, 9.27, 6.324], [5.688, 1.758, 10.678], [3.548, 7.169, 12.228], [9.531, 7.769, 9.362], [2.229, 6.995, 5.374], [7.054, 2.365, 11.41], [9.071, 9.065, 6.515], [2.196, 9.582, 5.089], [10.33, 0.396, 11.083], [1.453, 8.596, 7.414], [3.56, 4.339, 5.471], [8.574, 7.964, 10.692], [3.37, 10.364, 7.3], [0.457, 8.135, 9.964], [4.518, 7.212, 8.197], [3.714, 2.834, 6.158], [9.402, 8.746, 15.923], [8.882, 4.166, 15.419], [8.22, 8.728, 14.764], [7.564, 3.944, 11.209], [1.432, 5.104, 13.263], [0.694, 0.966, 9.876], [2.932, 0.454, 11.973], [3.457, 1.497, 5.228], [0.788, 9.936, 21.697], [4.292, 2.163, 21.906], [6.011, 5.97, 19.516], [9.625, 1.73, 16.174], [2.583, 0.777, 19.87], [7.791, 0.69, 23.286], [6.141, 3.513, 20.07], [7.787, 9.936, 21.699], [2.549, 3.552, 20.003], [4.379, 8.302, 18.415], [4.469, 3.238, 18.088], [6.039, 7.097, 23.717], [7.816, 4.932, 19.61], [4.29, 0.689, 23.285], [9.575, 2.599, 18.118], [7.628, 10.04, 19.637], [3.359, 10.072, 15.678], [2.539, 8.528, 22.182], [9.54, 3.281, 22.202], [9.538, 4.655, 23.671], [2.541, 1.84, 23.721], [2.529, 7.401, 18.181], [6.04, 8.527, 22.182], [0.978, 10.096, 19.65], [4.787, 2.806, 15.315], [6.304, 2.287, 18.312], [6.153, 7.5, 18.209], [4.214, 4.765, 19.491], [4.193, 9.974, 19.53], [7.789, 5.947, 23.296], [4.289, 5.947, 23.296], [6.076, 8.746, 20.115], [9.539, 7.096, 23.717], [6.038, 9.901, 23.649], [7.857, 7.1, 14.575], [2.537, 4.655, 23.67], [6.041, 3.279, 22.202], [3.512, 10.512, 17.658], [7.66, 8.823, 18.085], [8.214, 1.212, 18.735], [0.789, 5.946, 23.295], [2.606, 6.066, 19.83], [4.288, 4.687, 21.717], [0.79, 0.69, 23.285], [10.923, 0.97, 18.226], [5.816, 0.658, 19.379], [1.446, 10.135, 15.161], [0.788, 4.688, 21.715], [6.039, 4.655, 23.67], [7.79, 4.689, 21.716], [2.413, 8.69, 19.976], [0.79, 2.165, 21.906], [9.542, 9.9, 23.65], [2.538, 7.096, 23.715], [4.429, 10.034, 13.955], [4.29, 7.411, 21.9], [0.788, 7.41, 21.898], [9.54, 8.526, 22.182], [9.56, 9.122, 19.97], [7.813, 3.691, 17.952], [2.541, 3.279, 22.202], [9.54, 1.839, 23.724], [7.789, 7.41, 21.899], [7.792, 2.165, 21.907], [9.529, 3.468, 20.012], [8.872, 2.047, 13.712], [0.865, 4.962, 19.56], [6.042, 1.84, 23.724], [2.541, 9.902, 23.65], [0.843, 6.313, 17.984], [6.125, 1.857, 16.432], [4.285, 9.935, 21.697], [5.856, 7.063, 16.28], [3.981, 6.828, 13.729], [3.125, 4.295, 15.07], [9.586, 7.57, 18.193], [10.545, 10.325, 16.419], [8.063, 6.974, 12.393], [4.12, 6.223, 15.608], [2.558, 2.142, 18.072], [0.863, 9.001, 17.855], [7.123, 0.871, 13.468], [6.211, 6.883, 11.749], [3.223, 1.617, 15.793], [0.793, 3.62, 18.009], [10.632, 8.99, 11.85], [2.619, 2.842, 12.914], [10.082, 6.801, 12.633], [3.047, 7.944, 16.181], [7.89, 6.192, 17.7], [5.513, 2.203, 13.701], [3.798, 5.799, 17.664], [7.447, 5.5, 15.837], [9.505, 6.046, 19.811]]}, "run_times": ["melt and quench of 2 cells with the learned potential PET-MAD, 64 runs (166 atoms): 2,063 to 6,118 s each on 4 vCPUs (AMD EPYC, Intel Xeon).", "r²SCAN relaxation, 128 runs (166 atoms): 125 to 1,102 s each on 16 vCPUs (AMD EPYC, Intel Xeon).", "HSE06 single point, 4 runs (166 atoms): 423 to 1,475 s each on 16 vCPUs (AMD EPYC, Intel Xeon)."]}